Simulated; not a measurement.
{"formula": "ScHfZr2O", "space_group": "P4/mmm", "property": "orbital make-up of the electronic states", "method": {"name": "r²SCAN, with Löwdin's projections of the states", "program": "our DFT code", "known_error": "In our tests on 61 crystals, our DFT code and VASP agreed within 0.05 eV on a centre and 1 point on a share nine times in ten, but another choice of orbitals often changes a share by 10 to 60% of itself, and typically moves a centre by 0.1 eV, or by 0.3 for an early metal's d and 0.7 for a metal's p."}, "notes": ["Our DFT code projects the states on free atoms' orbitals, made orthogonal by Löwdin's method, and our own script averages over energy, so counts and shares are approximate.", "A shell's centre is the mean energy of the middle 80% of its filled states, over all its element's atoms, and its marks are the means around their 10% and 90% points. Its count includes its share of the bonds, so a formally empty shell has one too.", "What a shell has below the lowest energy that is counted, as in the 2s bands of N, O and F, is left out, so its count can be short.", "Energies are from the Fermi level, and states are counted down to −12 eV. A shell may have gaps between its marks, so its centre is a mean and needn't be a level. Weight in a distant band can pull a mark far out, and the centre too.", "Densities of states are of both spins, and are converged to about 5%, except beside narrow peaks and in dips. Those at the Fermi level are averaged over about 0.1 eV, so beside a steep edge they take in its tail.", "The rest of the states lies in shells that aren't named, such as most elements' outer s, or in no orbital, as between the atoms. Most metals' empty p shells aren't projected on, so their neighbours' counts and shares take in part of that weight.", "The d shell of Sc is wide enough to take in part of the neighbours' states, so its weight in the filled states and at the Fermi level can be too high.", "These states are calculated without spin–orbit coupling, which would split Hf 5d."], "structure": {"cell": {"a": 4.597, "c": 4.358}, "sites": [["Sc", "1a", 0, 0, 0], ["Hf", "1c", 0.5, 0.5, 0], ["Zr", "2e", 0, 0.5, 0.5], ["O", "1b", 0, 0, 0.5]], "relaxed_in": "r²SCAN", "starting_structure": "a calculated one from the Alexandria database"}, "values": {"filled_shells": {"Sc 3d": {"electrons_per_atom": 1.7, "centre_eV": -1.69, "lower_mark_eV": -6.0, "upper_mark_eV": -0.2}, "Hf 5d": {"electrons_per_atom": 3.0, "centre_eV": -1.12, "lower_mark_eV": -2.2, "upper_mark_eV": -0.2}, "Zr 4d": {"electrons_per_atom": 3.0, "centre_eV": -1.52, "lower_mark_eV": -5.2, "upper_mark_eV": -0.3}, "O 2p": {"electrons_per_atom": 4.9, "centre_eV": -6.59, "lower_mark_eV": -7.3, "upper_mark_eV": -5.5}}, "states_at_the_fermi_level_per_eV_per_atom": 0.96, "mean_states_per_eV_per_atom_in_ranges_from_the_fermi_level": {"−1.5 to 0 eV": 0.97, "−0.3 to 0 eV": 0.97, "0 to 0.3 eV": 0.71, "0 to 1.5 eV": 0.76}, "shares_at_the_fermi_level_percent": {"Zr 4d": 36, "Hf 5d": 33, "Sc 3d": 13, "O 2p": 1, "the rest": 17}, "states_at_the_fermi_level_per_eV_per_atom_of_its_element": {"Sc 3d": 0.63, "Hf 5d": 1.61, "Zr 4d": 0.86, "O 2p": 0.029}}, "ground_state": {"method": "r²SCAN", "program": "our DFT code", "energy_above_hull_meV_per_atom": 99, "magnetic_order": "none"}, "notes_on_the_results": {"notes": ["Within 1.5 eV of the Fermi level the density of states, per eV and atom and averaged over about 0.1 eV, is highest (1.15) at the lower end of that range. Within 1.5 eV of the Fermi level it is lowest (0.56) at +0.65 eV."]}, "run_times": {"this_property": ["Our DFT code, r²SCAN single point with density of states (5 atoms, 8×8×8 k-mesh, 2,940-point k-mesh for the density of states): 52 s on 4 vCPUs (Intel Xeon)."]}}